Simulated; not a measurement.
{"formula": "KCeGeSe4", "space_group": "P2_1", "property": "a calculation that gave no result", "of": {"calculation": "the dielectric response"}, "method": {"name": "the dielectric response, for the crystal as relaxed in r²SCAN+rVV10", "program": "dft"}, "notes": ["Perturbation theory here doesn't take r²SCAN+rVV10 with spin. So this calculation moves atoms for the vibrations and the Born charges, and takes the electronic permittivity from HSE06, or failing that from PBEsol. It also repeats the whole in PBEsol, for comparison.", "The remaining notes are on the crystal's structure and ground state.", "r²SCAN leaves the 4f electron of trivalent Ce at the Fermi level, which can make an insulator a metal. A partly filled 4f shell has several states in r²SCAN, and a calculation can end in one that is up to 0.1 eV per atom above the lowest.", "r²SCAN+rVV10 can choose the wrong magnetic order, or give one to a crystal that really has none."], "caution": "The crystal's structure or ground state is in some doubt; see the notes after the results.", "structure": {"cell": {"a": 6.866, "b": 7.031, "c": 8.885, "beta": 107.93}, "sites": [["K", "2a", 0.2461, 0, 0.4381], ["Ce", "2a", 0.2659, 0.0106, 0.9431], ["Ge", "2a", 0.2838, 0.4752, 0.1841], ["Se", "2a", 0.0779, 0.4228, 0.9208], ["Se", "2a", 0.0865, 0.4723, 0.3549], ["Se", "2a", 0.4678, 0.732, 0.7656], ["Se", "2a", 0.4886, 0.75, 0.22]], "relaxed_in": "r²SCAN+rVV10", "starting_structure": "a calculated one from the Materials Project"}, "ground_state": {"method": "r²SCAN+rVV10", "program": "dft", "energy_above_hull_meV_per_atom": 0, "magnetic_order": "ferromagnetic", "kind_of_order_is_decided_in_this_method": false}, "notes_on_the_results": {"notes": ["The electrons did not reach self-consistency.", "The remaining notes are on the crystal's structure and ground state.", "The magnetic order is undecided, since the lowest states are too close to rank with confidence.", "Beside the open 4f shell of trivalent Ce, the gap in r²SCAN+rVV10 usually opens at the 4f levels, and one of this size was typically a third of HSE06's in our tests."]}, "run_times": {"this_calculation": ["r²SCAN+rVV10 finite-difference Γ-point phonons with their ground state, with its SCF unconverged (14 atoms, 60 k-points, spin-polarised): 6.5 min on 16 vCPUs (AMD EPYC).", "r²SCAN+rVV10 single point with Berry-phase polarisation, with its SCF unconverged, 12 runs (14 atoms, 180 k-points, spin-polarised): 10 to 25 min each on 16 vCPUs (AMD EPYC), summing to 2.8 h.", "r²SCAN+rVV10 single point with Berry-phase polarisation (14 atoms, 180 k-points, spin-polarised): 13 min on 16 vCPUs (AMD EPYC).", "Together these used 51 vCPU-hours."]}}